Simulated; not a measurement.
{"material": "amorphous SiO₂/largely crystalline HfO₂ with an oxide layer of 50% Tc and 50% Yb", "family": "dipole layers between amorphous silica and largely crystalline hafnia", "design": {"dopant": "Tc", "codopant": "Yb", "share": 50}, "added_cations_1e14_per_cm2": {"Tc": 3.63, "Yb": 3.63}, "method": "Learned potentials made this structure. NEP89 quenched the two films, and PET-MAD relaxed them, and then, with every mass set to 25 u, melted the middle of the stack at 5000 K, held it at 3200 K for 4.5 ps, cooled it to 1400 K in 9 ps and then to 100 K, and relaxed it. r²SCAN in VASP at 420 eV (PAW, Γ point, dipole correction) then relaxed it for up to 12 steps, towards 0.12 eV/Å. Atoms tagged 0 stayed where the potentials put them, and those tagged 2 moved as one body. A threshold shift is the vacuum step of a blank, which is the same stack with a layer of HfO₂, less this stack's. The learned potential is poor for open 4f shells, so it melted Lu in place of Yb, and only the DFT relaxation tells the two apart. There Yb is trivalent, with its 4f electrons held in the core, so their levels are left out of the gap. In trials with Tc alone, no chain of bonds joined the silica to the hafnia in 8 of 11 cells. The shift of such a cell is that of two separate faces with the oxide between them, and not of a bonded gate stack. Our DFT code has no PAW file of Eu, Gd or Yb with 4f in the core, so VASP calculated these cells. The undoped ones are our DFT code's.", "check_against_measurements": "This method missed its check: for six elements, differences between mean shifts were 0.32 V off, where 0.25 was allowed and predicting no change gives 0.44. That supports a large change's direction, and not its size. The other quantities are unchecked. No measured shift was compared for Tc. No measured shift was compared for Yb.", "limits": "There is no silicon channel, gate metal or fixed charge, and the layer was put at the interface by hand. The potentials have no explicit long-range electrostatics. PET-MAD's energies favour large dipoles more than r²SCAN's do, so it probably exaggerates differences between layers. The slab's free faces can set its gap. The melt's height is fixed by an assumed volume for each oxide, which the added thickness mostly repeats.", "note": "This is one small glass. Its step scatters from glass to glass by 0.6 to 1.2 V, depending on the layer, so only the mean of many is a prediction. A state's shares are of its weight inside VASP's PAW spheres, and another division would give other shares.", "zero_of_the_shifts": "The blank only adds HfO₂ to HfO₂, which should shift nothing, yet its vacuum step lies 0.26 ± 0.05 V from that of the stack with no layer, for an unknown cause. So the zero of these shifts is unsure by about that much, and those from the blank were mostly more negative than the measured ones.", "r2SCAN": {"vacuum_step_hafnia_less_silica_eV": -0.928, "slab_gap_eV": 1.106, "highest_filled_state_shares": {"O": 0.88, "Si": 0.0, "Hf": 0.03, "Yb": 0.09, "Tc": 0.0}, "lowest_empty_state_shares": {"O": 0.38, "Si": 0.0, "Hf": 0.0, "Yb": 0.01, "Tc": 0.6}, "threshold_shift_V": -0.175, "largest_force_left_eV_per_angstrom": 0.168, "dopants": {"Tc": {"effective_coordination_number": 4.0, "oxygen_bond_angstrom": 1.723, "share_of_its_oxygens_on_Si": 0.18, "share_of_its_oxygens_on_Hf": 0.29}, "Yb": {"effective_coordination_number": 6.11, "oxygen_bond_angstrom": 2.22, "share_of_its_oxygens_on_Si": 0.0, "share_of_its_oxygens_on_Hf": 0.83}}, "Si_O_Si_bridges": 46, "oxygens_on_one_Si": 4, "O_O_bonds": 0}, "structure_from_the_learned_potentials": {"cell_angstrom": [10.5, 10.5, 31.0], "elements": "O Si O Si O O Si Si O Si O Si O O O O Si O O O O Si Si O O O Si O O O O O Si O O O O Si O O O O Si O O Si Si Si O O O Si O O Si O O O O O O Si Si O O O O O Si Si Si Si O O O O O Hf O Hf O Hf O O O O Hf O O O Hf O O O Hf Hf O O O O O Hf O O O Hf O O O O O Hf Hf Hf Hf Hf Hf O O Hf O O O O Hf Hf O Hf O O Hf O Hf O O O O Hf Hf Hf O O O O O O Yb O Tc O O O O O O O Yb Tc O O O Tc O Tc O O O Yb O Yb O O", "tags": "1100011110000011101010000110011010101000100101000000110010011111111111001212111211112212122112111112212212221221121221222122121222221111221212111111111111111111111111111111", "positions_angstrom": [[0.114, 8.054, 19.537], [6.888, 1.165, 10.738], [5.775, 4.204, 5.618], [0.482, 7.724, 6.261], [7.397, 4.171, 7.627], [2.712, 3.667, 9.991], [4.599, 10.369, 12.002], [4.54, 8.416, 14.097], [8.178, 1.276, 11.736], [7.151, 4.893, 6.181], [1.87, 5.605, 8.496], [2.647, 4.184, 8.507], [4.549, 8.046, 6.519], [10.038, 4.964, 7.492], [6.889, 2.437, 9.713], [6.846, 5.347, 10.675], [6.197, 6.66, 9.952], [0.224, 9.252, 5.716], [7.436, 7.731, 9.886], [6.677, 8.81, 7.632], [5.555, 1.132, 11.658], [1.114, 0.074, 6.169], [10.056, 5.0, 5.861], [2.691, 8.866, 8.422], [0.391, 0.531, 7.537], [1.035, 4.764, 11.931], [2.438, 4.059, 11.528], [0.072, 7.45, 7.836], [1.223, 1.496, 5.388], [10.134, 5.78, 9.966], [7.725, 8.247, 16.401], [8.544, 4.627, 5.357], [2.806, 9.214, 10.02], [0.797, 4.043, 5.381], [3.142, 0.24, 12.662], [3.434, 2.932, 5.672], [6.952, 10.299, 9.871], [5.918, 7.465, 7.15], [4.088, 4.281, 7.771], [10.306, 6.548, 5.379], [7.273, 5.514, 15.779], [8.363, 1.619, 7.722], [0.286, 5.98, 8.517], [0.377, 1.173, 12.2], [2.669, 10.062, 6.222], [7.367, 5.427, 12.209], [9.507, 0.617, 8.345], [7.537, 9.067, 8.977], [5.611, 6.534, 8.442], [2.092, 7.518, 6.209], [8.942, 9.605, 8.449], [4.738, 3.371, 6.575], [9.641, 3.314, 11.019], [9.911, 1.118, 9.797], [7.131, 2.637, 8.112], [1.788, 3.089, 7.634], [8.974, 5.483, 12.267], [5.706, 2.26, 7.345], [6.842, 6.506, 6.213], [6.753, 4.336, 13.281], [4.288, 9.653, 10.559], [9.662, 1.714, 11.254], [3.58, 6.901, 11.66], [3.457, 5.279, 11.85], [2.508, 2.553, 12.107], [2.475, 7.788, 10.81], [3.594, 7.492, 13.158], [1.922, 0.046, 10.456], [1.968, 1.012, 11.828], [10.073, 4.837, 11.28], [1.808, 2.898, 5.997], [3.081, 8.616, 6.857], [5.527, 7.893, 21.088], [2.039, 8.969, 25.639], [9.143, 10.065, 17.941], [5.539, 8.966, 25.635], [5.282, 2.277, 20.99], [9.042, 9.463, 20.095], [9.032, 5.473, 21.914], [3.79, 2.569, 25.201], [7.229, 0.075, 19.932], [1.922, 9.183, 19.929], [5.694, 5.413, 21.978], [0.352, 5.606, 20.028], [3.792, 4.039, 23.811], [7.292, 4.037, 23.82], [0.627, 6.398, 18.035], [2.048, 6.526, 25.584], [3.787, 4.924, 20.126], [0.289, 4.042, 23.823], [7.289, 2.564, 25.206], [5.1, 10.435, 17.777], [5.611, 0.039, 22.068], [9.039, 6.525, 25.591], [5.718, 9.177, 19.548], [3.846, 0.994, 21.516], [2.436, 6.971, 16.845], [2.141, 9.695, 17.994], [8.982, 8.108, 21.644], [2.043, 3.717, 25.631], [7.293, 1.312, 23.62], [1.889, 4.166, 20.305], [3.798, 6.567, 23.625], [0.282, 1.316, 23.625], [2.004, 0.076, 22.009], [5.542, 5.156, 24.108], [0.287, 9.287, 23.826], [7.292, 6.565, 23.629], [4.657, 4.847, 14.876], [3.788, 9.287, 23.819], [9.037, 3.716, 25.639], [7.231, 6.811, 21.519], [0.201, 6.918, 21.566], [3.791, 7.818, 25.212], [3.443, 8.655, 17.066], [0.289, 7.82, 25.219], [9.039, 5.157, 24.115], [9.037, 0.416, 21.834], [5.541, 1.273, 25.571], [7.29, 7.817, 25.215], [3.788, 1.312, 23.62], [7.756, 3.077, 20.66], [7.292, 9.284, 23.821], [5.541, 6.523, 25.585], [0.466, 1.378, 21.492], [0.288, 2.569, 25.209], [1.923, 5.331, 21.989], [5.54, 10.401, 24.102], [0.292, 6.568, 23.634], [9.037, 8.968, 25.643], [2.038, 10.404, 24.108], [5.537, 3.715, 25.632], [7.117, 1.38, 21.475], [3.798, 2.489, 18.219], [3.859, 9.998, 20.154], [6.522, 2.374, 18.185], [2.038, 1.277, 25.576], [9.038, 10.404, 24.109], [9.086, 4.452, 19.932], [2.042, 5.158, 24.109], [5.121, 7.853, 18.06], [9.036, 1.274, 25.582], [2.83, 7.37, 19.38], [7.538, 8.131, 19.425], [9.178, 5.845, 18.209], [5.336, 9.419, 13.091], [7.145, 6.517, 17.921], [5.109, 2.0, 15.833], [10.079, 3.393, 16.576], [10.47, 7.955, 16.6], [1.864, 7.988, 21.668], [1.842, 4.723, 18.332], [7.35, 5.591, 19.942], [5.444, 7.365, 14.996], [0.19, 5.003, 16.283], [9.385, 10.11, 15.145], [3.691, 6.71, 21.436], [6.103, 5.629, 14.549], [2.379, 2.318, 20.942], [0.312, 0.079, 20.006], [8.875, 3.043, 15.456], [5.122, 1.707, 17.484], [0.023, 3.163, 20.735], [9.201, 9.128, 16.488], [4.971, 7.108, 10.875], [0.804, 2.264, 16.374], [3.736, 9.236, 15.212], [3.723, 5.76, 18.106], [6.698, 6.684, 13.026], [5.787, 4.107, 20.05], [9.419, 3.218, 18.211], [5.66, 5.025, 18.067]]}, "structure_after_r2SCAN": {"cell_angstrom": [10.5, 10.5, 31.0], "elements": "O Si O Si O O Si Si O Si O Si O O O O Si O O O O Si Si O O O Si O O O O O Si O O O O Si O O O O Si O O Si Si Si O O O Si O O Si O O O O O O Si Si O O O O O Si Si Si Si O O O O O Hf O Hf O Hf O O O O Hf O O O Hf O O O Hf Hf O O O O O Hf O O O Hf O O O O O Hf Hf Hf Hf Hf Hf O O Hf O O O O Hf Hf O Hf O O Hf O Hf O O O O Hf Hf Hf O O O O O O Yb O Tc O O O O O O O Yb Tc O O O Tc O Tc O O O Yb O Yb O O", "tags": "1100011110000011101010000110011010101000100101000000110010011111111111001212111211112212122112111112212212221221121221222122121222221111221212111111111111111111111111111111", "positions_angstrom": [[0.723, 7.685, 19.779], [6.883, 1.16, 10.738], [5.775, 4.204, 5.618], [0.482, 7.724, 6.261], [7.397, 4.171, 7.627], [2.733, 3.688, 9.996], [4.603, 10.364, 12.028], [4.626, 8.402, 14.147], [8.177, 1.27, 11.731], [7.151, 4.893, 6.181], [1.87, 5.605, 8.496], [2.647, 4.184, 8.507], [4.549, 8.046, 6.519], [10.038, 4.964, 7.492], [6.884, 2.434, 9.71], [6.87, 5.343, 10.693], [6.211, 6.648, 9.953], [0.224, 9.252, 5.716], [7.445, 7.723, 9.876], [6.677, 8.81, 7.632], [5.545, 1.129, 11.65], [1.114, 0.074, 6.169], [10.056, 5.0, 5.861], [2.691, 8.866, 8.422], [0.391, 0.531, 7.537], [1.064, 4.764, 11.927], [2.465, 4.05, 11.541], [0.072, 7.45, 7.836], [1.223, 1.496, 5.388], [10.14, 5.766, 9.966], [8.305, 7.906, 16.659], [8.544, 4.627, 5.357], [2.818, 9.191, 10.032], [0.797, 4.043, 5.381], [3.143, 0.223, 12.689], [3.434, 2.932, 5.672], [6.947, 10.294, 9.871], [5.918, 7.465, 7.15], [4.088, 4.281, 7.771], [10.306, 6.548, 5.379], [7.455, 5.504, 15.822], [8.363, 1.619, 7.722], [0.286, 5.98, 8.517], [0.379, 1.154, 12.202], [2.669, 10.062, 6.222], [7.409, 5.455, 12.221], [9.507, 0.617, 8.345], [7.537, 9.067, 8.977], [5.611, 6.534, 8.442], [2.092, 7.518, 6.209], [8.942, 9.605, 8.449], [4.738, 3.371, 6.575], [9.667, 3.3, 11.022], [9.91, 1.112, 9.798], [7.131, 2.637, 8.112], [1.788, 3.089, 7.634], [9.012, 5.466, 12.279], [5.706, 2.26, 7.345], [6.842, 6.506, 6.213], [6.802, 4.38, 13.343], [4.295, 9.633, 10.587], [9.666, 1.701, 11.259], [3.616, 6.886, 11.701], [3.482, 5.265, 11.897], [2.512, 2.533, 12.091], [2.508, 7.768, 10.846], [3.689, 7.467, 13.209], [1.93, 0.017, 10.475], [1.97, 0.989, 11.843], [10.1, 4.823, 11.283], [1.808, 2.898, 5.997], [3.081, 8.616, 6.857], [6.149, 7.511, 21.281], [2.644, 8.612, 25.857], [9.75, 9.705, 18.185], [6.144, 8.61, 25.853], [5.896, 1.885, 21.157], [9.638, 9.094, 20.326], [9.638, 5.105, 22.146], [4.395, 2.213, 25.42], [7.816, -0.32, 20.175], [2.54, 8.816, 20.197], [6.306, 5.051, 22.199], [0.945, 5.24, 20.268], [4.397, 3.682, 24.029], [7.896, 3.681, 24.038], [1.229, 6.076, 18.304], [2.653, 6.169, 25.802], [4.39, 4.552, 20.36], [0.894, 3.685, 24.041], [7.893, 2.208, 25.424], [5.656, 10.075, 17.961], [6.21, -0.301, 22.307], [9.643, 6.168, 25.809], [6.316, 8.789, 19.743], [4.459, 0.634, 21.735], [3.054, 6.673, 17.098], [2.744, 9.308, 18.267], [9.576, 7.73, 21.852], [2.648, 3.361, 25.849], [7.898, 0.956, 23.838], [2.495, 3.808, 20.546], [4.402, 6.21, 23.843], [0.886, 0.959, 23.843], [2.622, -0.277, 22.232], [6.147, 4.799, 24.326], [0.892, 8.931, 24.044], [7.897, 6.209, 23.847], [4.888, 4.829, 15.149], [4.392, 8.93, 24.037], [9.642, 3.36, 25.857], [7.843, 6.428, 21.745], [0.804, 6.545, 21.8], [4.395, 7.461, 25.43], [4.024, 8.372, 17.247], [0.894, 7.464, 25.437], [9.644, 4.8, 24.333], [9.636, 0.05, 22.055], [6.145, 0.916, 25.789], [7.894, 7.461, 25.434], [4.393, 0.955, 23.838], [8.374, 2.692, 20.869], [7.896, 8.928, 24.039], [6.145, 6.166, 25.803], [1.081, 1.01, 21.719], [0.892, 2.212, 25.427], [2.529, 4.962, 22.217], [6.145, 10.044, 24.32], [0.896, 6.211, 23.852], [9.642, 8.612, 25.861], [2.642, 10.048, 24.326], [6.141, 3.358, 25.85], [7.721, 1.002, 21.692], [4.409, 2.165, 18.314], [4.483, 9.626, 20.39], [7.12, 1.988, 18.381], [2.642, 0.92, 25.794], [9.642, 10.048, 24.327], [9.709, 4.063, 20.166], [2.647, 4.801, 24.327], [5.7, 7.499, 18.239], [9.64, 0.917, 25.8], [3.43, 6.996, 19.665], [8.139, 7.769, 19.617], [9.797, 5.484, 18.411], [5.358, 9.436, 13.125], [7.766, 6.156, 18.153], [5.792, 1.599, 15.986], [10.8, 3.133, 16.788], [11.05, 7.602, 16.852], [2.451, 7.627, 21.919], [2.436, 4.402, 18.584], [7.99, 5.222, 20.168], [5.625, 7.355, 15.013], [0.884, 4.746, 16.495], [9.98, 9.736, 15.384], [4.3, 6.336, 21.663], [6.257, 5.645, 14.644], [2.98, 1.946, 21.148], [0.914, -0.314, 20.266], [9.537, 2.832, 15.723], [5.734, 1.348, 17.64], [0.635, 2.809, 21.013], [9.789, 8.772, 16.732], [4.998, 7.084, 10.895], [1.513, 2.024, 16.453], [3.926, 9.108, 15.391], [4.326, 5.424, 18.338], [6.791, 6.709, 13.05], [6.4, 3.749, 20.288], [10.218, 2.883, 18.444], [6.275, 4.677, 18.313]]}, "run_times": ["melt and quench of 2 cells with the learned potential PET-MAD, 64 runs (172 atoms): 3,918 to 6,129 s each on 4 vCPUs (AMD EPYC).", "r²SCAN relaxation in VASP, 125 runs (172 atoms): 1,512 to 23,569 s each on 16 vCPUs (AMD EPYC, Intel Xeon).", "HSE06 single point in VASP, 4 runs (172 atoms): 1,584 to 2,868 s each on 16 vCPUs (AMD EPYC).", "r²SCAN relaxation in VASP, with no result as it passed its time limit, 2 runs: 24,004 s each on 16 vCPUs (AMD EPYC)."]}